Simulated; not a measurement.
{"formula": "AgSO3F", "space_group": "P2_1", "property": "point defect", "of": {"defect": "Cd on Ag's site", "site": ["Ag", "2a", 0.2076, 0.5253, 0.2227]}, "method": {"name": "r²SCAN supercell at one k-point, searched from several starting structures in PBEsol, relaxed in VASP, given its energies by single points in our DFT code, corrected for its size, and set against HSE06's band edges", "program": "VASP 6.6.1 for the supercells' structures, with our DFT code for their energies, our DFT code for the band edges and the permittivity, and pydefect 0.10.1 for the correction", "known_error": "Twenty donors' levels were 0.15 eV from measured ones on average, but the seven deeper than 0.1 eV were 0.4 off and the worst 1.4; formation energies were 0.5 eV off for Schottky and Frenkel pairs, nearly all in halides, and a like calculation of neutral oxygen vacancies was 0.8 eV off. All those tests but the oxygen vacancies' had VASP's energies for the supercells, and not our DFT code's. The cells weren't relaxed again in our DFT code, which would usually change the energies only slightly. A capture's relaxation and emission peak are more sensitive to that."}, "notes": ["The remaining notes are on the crystal's structure and ground state.", "r²SCAN puts Cu's and Ag's filled d levels too high, so such a compound's gap is typically 0.8 to 1.5 eV too narrow, and can close."], "caution": "Some of these results are doubtful; see the notes after them.", "values": {"host_band_gap_eV": 4.39, "stable_charges": [1, -1], "transition_levels": [{"charges": "+1/-1", "above_valence_band_eV": 3.44, "below_conduction_band_eV": 0.96}], "formation_energy_with_fermi_level_at_valence_band_top_eV": {"+1": -0.86, "0": 2.7, "-1": 6.01}, "formation_energy_with_fermi_level_in_mid_gap_eV": 1.34, "growth_for_these_energies": {"favours_the_defect": "most", "chemical_potentials_from_elements_at_0_K_eV": {"Cd": -2.6, "Ag": -0.11}, "in_equilibrium_with": ["solid Ag₂S from the Materials Project", "solid CdF₂ from the Materials Project", "solid Ag₃SO₄ from our own calculations", "solid CdS₂O₆F₂ from Alexandria"]}, "capture_of_a_carrier": {"charge_before": -1, "captures": "hole", "zero_phonon_line_eV": 3.31, "relaxation_energy_eV": 1.06, "mean_phonon_energy_meV": 45, "huang_rhys_factor": null, "classical_barrier_to_nonradiative_capture_eV": null, "emission_peak_if_radiative_eV": 2.25, "emission_width_at_300_K_eV": 0.61}}, "structure": {"cell": {"a": 5.402, "b": 8.205, "c": 7.57, "beta": 94.94}, "sites": [["Ag", "2a", 0.2074, 0, 0.1942], ["Ag", "2a", 0.2076, 0.5253, 0.2227], ["S", "2a", 0.2742, 0.2844, 0.6511], ["S", "2a", 0.3231, 0.7619, 0.8228], ["O", "2a", 0.0593, 0.2676, 0.7523], ["O", "2a", 0.2156, 0.6151, 0.8896], ["O", "2a", 0.2201, 0.9144, 0.8791], ["O", "2a", 0.2632, 0.4164, 0.5261], ["O", "2a", 0.4067, 0.2599, 0.1705], ["O", "2a", 0.488, 0.7646, 0.2457], ["F", "2a", 0.2396, 0.7582, 0.6177], ["F", "2a", 0.2587, 0.1233, 0.5315]], "relaxed_in": "r²SCAN", "starting_structure": "a calculated one from the Materials Project"}, "ground_state": {"method": "r²SCAN", "program": "our DFT code", "energy_above_hull_meV_per_atom": 0, "magnetic_order": "none"}, "notes_on_the_results": {"notes": ["Charges from +1 to −1 were calculated, in a supercell of 72 atoms whose images lie 9.7 Å apart. There, at one mean-value k-point, away from Γ, VASP relaxed 13 defect structures with PBEsol, and then, with r²SCAN, the best at each charge that the defect held. A relaxation stops, often at its first step in the second functional, once it is predicted to gain under 4 meV more in the first or 8 meV in the second, and that gain is counted. One that runs out of steps may have up to 50 meV left. The size correction (after Kumagai and Oba) uses a static permittivity of 5.6 to 6.3 by axis. Of two sites it is on the one that is lowest at a charge of +1, by 0.02 eV in PBEsol. Its other charges were started only there, and on another site its levels may differ.", "Aligned by the mean electrostatic potential, HSE06's valence-band top lies 0.96 eV below r²SCAN's, and its conduction-band bottom 0.57 eV above r²SCAN's, whose gap is 2.86 eV with the supercell's settings. Unless it is said below, a deep level stays put while those edges move, so its depth changes by that edge's shift.", "The formation energies and levels are from single points in our DFT code with r²SCAN, at the same k-point, on the structures that VASP relaxed: the perfect cell's and the defect's at charges of +1, 0 and −1. The elements' energies are our DFT code's too, as the chemical potentials are. The structures, the spins, the orbitals that decide which states count and the relaxation that follows a capture are VASP's. So are r²SCAN's own gap and band edges above, and the energy by which the perfect crystal traps a carrier, which therefore compares only roughly with the energies here.", "The level (+1/−1) takes more than one electron at once (negative U), and there the charge 0 lies 0.13 eV higher.", "At a charge of +1, it has 6 O at 2.28 to 2.38 Å, where Ag had 6 O at 2.46 to 2.63 Å. At a charge of −1, it has 4 O at 2.62 to 2.80 Å and 1 Ag at 2.67 Å, where Ag had 6 O at 2.46 to 2.63 Å (of which 2 O are now 3.21 to 3.24 Å away), and lies 0.4 Å off the site, and one O atom has moved 1.2 Å away from the defect's site.", "At a charge of −1 the defect can capture a hole from the valence-band top, which frees 3.31 eV. The atoms then move, by 6.4 amu^½ Å in mass-weighted distance, and give 1.06 eV to phonons, so the emission peaks at 2.25 eV. Of that relaxation, 0.38 eV is the correction for the cell's size, mostly for the ions' polarisation beyond it. The motion and its forces are only those within the cell. By the forces that set off that motion, the phonons' mean energy is 45 meV. That makes the band 0.52 eV wide at half its height in the cold, and 0.61 eV at 300 K. The classical barrier to capture and the Huang–Rhys factor are too sensitive to the small forces that were left on the initial structure to be given. Any error in HSE06's gap passes into these energies. This capture is at the level (0/−1), 3.31 eV above the valence-band top and 1.08 eV below the conduction-band bottom. That isn't among the levels above, since the state at a charge of 0 misses being stable by 0.13 eV where it comes nearest. In that state, with one unpaired electron and 52% of the atoms' spin on one Cd, it has 4 O at 2.40 to 2.55 Å and 1 Ag at 2.88 Å, where Ag had 6 O at 2.46 to 2.63 Å (of which 2 O are now 2.94 to 3.11 Å away), and one O atom has moved 0.9 Å away from the defect's site. Stiff modes rule the phonons' mean energy, and far softer ones the atoms' motion, so a Huang–Rhys factor made from that energy couldn't be trusted. The hole is taken from its band's edge, though by this method it first traps itself in this crystal, by 1.04 eV, which would lower the zero-phonon line by as much. In our tests in GaN, this method's emission peaks were 0.15 to 0.9 eV too low.", "At a charge of −1 at least one starting structure didn't settle, or rearranged the whole cell, and is left out.", "F₂ and O₂ are taken as no richer than at 1000 K and 1 bar, and all else is at 0 K. With the Fermi level less than 0.86 eV above the valence-band top its energy is below zero, so it would form until it had pushed the Fermi level back.", "Only the nearest neighbours are listed, so longer bonds may be left out. HSE06 often makes so wide a gap too narrow, by a few tenths of an eV or, in the widest, by over 2 eV, so levels may lie further from one edge or both than is given, and one just inside the true gap may be missed. The edges' error also passes into the formation energies of charged states, and of those with a shallow or localised carrier."]}, "run_times": {"this_property": ["Our DFT code, r²SCAN single point, 5 runs: from 24 s (24 atoms, 36 k-points) to 66 s (72 atoms, 1 k-point, spin-polarised) on 4 vCPUs (Intel Xeon), summing to 3.0 min.", "Our DFT code, HSE06 single point with band energies (24 atoms, 36 k-points, bands at 1 k-point): 2.5 min on 16 vCPUs (AMD EPYC).", "Our DFT code, r²SCAN single point with band energies (24 atoms, 60 k-points, bands at 4 k-points): 18 s on 4 vCPUs (AMD EPYC 9R45).", "Our DFT code, r²SCAN DFPT Γ-point phonons, permittivity and Born charges with their ground state (24 atoms, 36 k-points, further k-points of its own for the field's response): 7 s on one H100 GPU.", "pydefect, finite-size charge corrections, 13 runs: 2 to 3 s each on 4 vCPUs, summing to 31 s.", "Its runs, timed or not, include those on the perfect crystal, and any on an element, but not those behind its hull of competing phases."]}}